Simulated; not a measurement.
{"series": "Binding of Cl⁻, to give M(IV) with 3 × chloride, at a net charge of +1", "what_changes": "the element M", "about": "These values are gathered from the members' own records, and the series may have further members that aren't given here. A pair of members is compared in the methods that have both. The methods disagree on it if two put it in opposite orders, each by more than any stated margin, and it's otherwise too close to tell if one is within that margin. Signs are counted likewise. A percentage is null where the mean size is within the margin. Agreement between methods doesn't show that they're right.", "quantities": [{"quantity": "log₁₀ K of binding, with 12 outer waters", "methods_and_checks": ["Single points in def2-TZVPD and SMD water, with any CCSD(T) in a local approximation (DLPNO) and near its basis limit, on B3LYP-D4's structures and vibrations of the lowest forms that a learned potential proposed, at 25 °C. Any CCSD(T) has ωB97M-V's outer waters. All methods share their arrangements, which scatter by about 6 kJ/mol a solute, so small differences between members may be chance. Against 553 binding constants that were measured, or follow from measured constants, ωB97M-V's values with 12 outer waters were 2.5 powers of ten off on average (50% of their mean size), with a mean error of +1.8. The other methods' average misses were: PBE0-D3(BJ) 3.3, r²SCAN-D4 2.9, CCSD(T) 2.5 (on 131). Between like-charged cases that differ only in the ion or the ligand, the 2741 changes were off by 67% of their measured mean size, and 92% of the 1754 of a power of ten or more had the right sign. Within one oxidation state, the 2708 changes were off by 67% of their measured mean size, and 92% of the 1736 of a power of ten or more had the right sign. The check of ωB97M-V, whose marks were 2 powers of ten, 50% and 85%, was missed.", {"for": ["Ti"], "about": "The local approximation can err more for a metal's oxo ions than for other species. On seven such reactions it was within 0.04 eV of canonical CCSD(T) for four, and off by 1.0, 2.2 and 2.3 powers of ten for the rest, the last being for HMnO₄'s pKa with no outer waters, which it puts at −2.0 against the canonical −4.3 (about 50% off)."}], "members": [{"member": "Ti", "note": "[TiCl₂(H₂O)₄]²⁺ + Cl⁻ ⇌ [TiCl₃(H₂O)₃]⁺ + H₂O.", "ωB97M-V": 2.1, "PBE0-D3(BJ)": 1.5, "r²SCAN-D4": 1.1, "CCSD(T)": 3.8}, {"member": "Zr", "note": "[ZrCl₂(H₂O)₆]²⁺ + Cl⁻ ⇌ [ZrCl₃(H₂O)₄]⁺ + 2 H₂O.", "ωB97M-V": -1.5, "PBE0-D3(BJ)": 0.1, "r²SCAN-D4": -1.2, "CCSD(T)": 1.0}, {"member": "Sn", "note": "[SnCl₂(H₂O)₄]²⁺ + Cl⁻ ⇌ [SnCl₃(H₂O)₃]⁺ + H₂O.", "ωB97M-V": 3.8, "PBE0-D3(BJ)": 3.2, "r²SCAN-D4": 2.8, "CCSD(T)": 5.2}, {"member": "Hf", "note": "[HfCl₂(H₂O)₅]²⁺ + Cl⁻ ⇌ [HfCl₃(H₂O)₄]⁺ + H₂O.", "ωB97M-V": -2.7, "PBE0-D3(BJ)": -2.8, "r²SCAN-D4": -3.8, "CCSD(T)": -1.4}], "agreement": {"margin": 0.5, "all methods": {"on_each_member's_sign": {"agree": 3, "disagree": 1}, "on_each_pair's_order": {"agree": 6, "disagree": 0}}, "PBE0-D3(BJ) against ωB97M-V": {"on_each_member's_sign": {"agree": 3, "disagree": 0, "too_close_to_tell": 1}, "on_each_pair's_order": {"agree": 6, "disagree": 0}, "mean_difference": 0.075, "mean_absolute_difference_as_percent_of_the_mean_size": 28.7, "mean_absolute_difference_in_changes_between_members_as_percent_of_their_mean_size": 30.7}, "r²SCAN-D4 against ωB97M-V": {"on_each_member's_sign": {"agree": 4, "disagree": 0}, "on_each_pair's_order": {"agree": 6, "disagree": 0}, "mean_difference": -0.7, "mean_absolute_difference_as_percent_of_the_mean_size": 33.7, "mean_absolute_difference_in_changes_between_members_as_percent_of_their_mean_size": 18.2}, "CCSD(T) against ωB97M-V": {"on_each_member's_sign": {"agree": 3, "disagree": 1}, "on_each_pair's_order": {"agree": 6, "disagree": 0}, "mean_difference": 1.73, "mean_absolute_difference_as_percent_of_the_mean_size": 68.3, "mean_absolute_difference_in_changes_between_members_as_percent_of_their_mean_size": 16.9}}}, {"quantity": "log₁₀ K of binding, with no outer waters", "methods_and_checks": ["Single points in def2-TZVPD and SMD water, with any CCSD(T) in a local approximation (DLPNO) and near its basis limit, on B3LYP-D4's structures and vibrations of the lowest forms that a learned potential proposed, at 25 °C. Each species' form was chosen by ωB97M-V, allowing for outer waters, and so needn't be its lowest without them, or in another method. Against 553 binding constants that were measured, or follow from measured constants, ωB97M-V's values with no outer waters were 9.3 powers of ten off on average (185% of their mean size), with a mean error of +9.3. The other methods' average misses were: PBE0-D3(BJ) 10.0, r²SCAN-D4 10.1, LC-ωPBE-D3(BJ) 10.4, CCSD(T) 9.1 (on 188). Between like-charged cases that differ only in the ion or the ligand, the 2741 changes were off by 121% of their measured mean size, and 93% of the 1754 of a power of ten or more had the right sign. Within one oxidation state, the 2708 changes were off by 120% of their measured mean size, and 93% of the 1736 of a power of ten or more had the right sign. The check of ωB97M-V, whose marks were 2 powers of ten, 50% and 85%, was missed.", {"for": ["Ti"], "about": "The local approximation can err more for a metal's oxo ions than for other species. On seven such reactions it was within 0.04 eV of canonical CCSD(T) for four, and off by 1.0, 2.2 and 2.3 powers of ten for the rest, the last being for HMnO₄'s pKa with no outer waters, which it puts at −2.0 against the canonical −4.3 (about 50% off)."}], "members": [{"member": "Ti", "note": "[TiCl₂(H₂O)₄]²⁺ + Cl⁻ ⇌ [TiCl₃(H₂O)₃]⁺ + H₂O.", "ωB97M-V": 15.4, "PBE0-D3(BJ)": 16.6, "r²SCAN-D4": 16.5, "LC-ωPBE-D3(BJ)": 15.9, "CCSD(T)": 17.1}, {"member": "Zr", "note": "[ZrCl₂(H₂O)₆]²⁺ + Cl⁻ ⇌ [ZrCl₃(H₂O)₄]⁺ + 2 H₂O.", "ωB97M-V": 9.4, "PBE0-D3(BJ)": 11.7, "r²SCAN-D4": 10.5, "LC-ωPBE-D3(BJ)": 11.1, "CCSD(T)": 11.9}, {"member": "Sn", "note": "[SnCl₂(H₂O)₄]²⁺ + Cl⁻ ⇌ [SnCl₃(H₂O)₃]⁺ + H₂O.", "ωB97M-V": 17.6, "PBE0-D3(BJ)": 18.6, "r²SCAN-D4": 18.2, "LC-ωPBE-D3(BJ)": 18.1, "CCSD(T)": 19.0}, {"member": "Hf", "note": "[HfCl₂(H₂O)₅]²⁺ + Cl⁻ ⇌ [HfCl₃(H₂O)₄]⁺ + H₂O.", "ωB97M-V": 9.7, "PBE0-D3(BJ)": 10.6, "r²SCAN-D4": 10.3, "LC-ωPBE-D3(BJ)": 10.5, "CCSD(T)": 10.9}], "agreement": {"margin": 0.5, "all methods": {"on_each_member's_sign": {"agree": 4, "disagree": 0}, "on_each_pair's_order": {"agree": 5, "disagree": 0, "too_close_to_tell": 1}}, "PBE0-D3(BJ) against ωB97M-V": {"on_each_member's_sign": {"agree": 4, "disagree": 0}, "on_each_pair's_order": {"agree": 5, "disagree": 0, "too_close_to_tell": 1}, "mean_difference": 1.35, "mean_absolute_difference_as_percent_of_the_mean_size": 10.4, "mean_absolute_difference_in_changes_between_members_as_percent_of_their_mean_size": 14.5}, "r²SCAN-D4 against ωB97M-V": {"on_each_member's_sign": {"agree": 4, "disagree": 0}, "on_each_pair's_order": {"agree": 5, "disagree": 0, "too_close_to_tell": 1}, "mean_difference": 0.85, "mean_absolute_difference_as_percent_of_the_mean_size": 6.5, "mean_absolute_difference_in_changes_between_members_as_percent_of_their_mean_size": 6.6}, "LC-ωPBE-D3(BJ) against ωB97M-V": {"on_each_member's_sign": {"agree": 4, "disagree": 0}, "on_each_pair's_order": {"agree": 5, "disagree": 0, "too_close_to_tell": 1}, "mean_difference": 0.875, "mean_absolute_difference_as_percent_of_the_mean_size": 6.7, "mean_absolute_difference_in_changes_between_members_as_percent_of_their_mean_size": 12.9}, "CCSD(T) against ωB97M-V": {"on_each_member's_sign": {"agree": 4, "disagree": 0}, "on_each_pair's_order": {"agree": 5, "disagree": 0, "too_close_to_tell": 1}, "mean_difference": 1.7, "mean_absolute_difference_as_percent_of_the_mean_size": 13.1, "mean_absolute_difference_in_changes_between_members_as_percent_of_their_mean_size": 13.9}}}, {"quantity": "the product's shortest bond from the centre to that ligand, in Å", "methods_and_checks": ["B3LYP-D4 in C-PCM water, with no outer waters. Each species' form was chosen by ωB97M-V, allowing for outer waters, and so needn't be its lowest without them, or in another method."], "members": [{"member": "Ti", "note": "In [TiCl₃(H₂O)₃]⁺.", "B3LYP-D4": 2.238}, {"member": "Zr", "note": "In [ZrCl₃(H₂O)₄]⁺.", "B3LYP-D4": 2.445}, {"member": "Sn", "note": "In [SnCl₃(H₂O)₃]⁺.", "B3LYP-D4": 2.38}, {"member": "Hf", "note": "In [HfCl₃(H₂O)₄]⁺.", "B3LYP-D4": 2.449}]}]}